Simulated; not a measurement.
{"step": "RuO(cod)* → Ru(cod)* + O*", "abbreviations": {"cod": "1,5-cyclooctadiene, C8H12"}, "face": "Ru(0001)", "about": "Part of a network of reactions for the thermal atomic layer deposition of Ru on itself. The slab was cut from the crystal at rev-vdW-DF2's lattice (a = 2.711, c = 4.276 Å), and is 6.4 Å thick, with its lowest 50% of atoms held. In rev-vdW-DF2's tests of this slab with Cl, CO and an adatom, a finer k-mesh than the energies' moved an energy of adsorption by up to 0.01 eV (0.5%), a wider cell (where the site was the same) by 0.01 eV (0.6%), and more held layers by 0.07 eV (3.3%), where the percentages are of those energies' mean size.", "method": "Plane-wave PAW DFT in our DFT code. rev-vdW-DF2 made the structures and vibrations, from starts that learned potentials proposed, and r²SCAN+rVV10, optB88-vdW and RPBE are single points on those structures. optB88-vdW is close kin to rev-vdW-DF2, so their agreement shows little, and RPBE has no dispersion, so it binds large fragments too weakly. A star marks what is adsorbed. Each fragment is alone in its cell on a clean face, where a film that grows is crowded and rough. Energies are electronic, with no zero-point energy unless they say so. The slab is Ru100, with its lowest 50 atoms held, in a cell of 1.59 nm² by 25 Å, with a dipole correction. Its k-mesh is 2×2 shifted for structures and 3×3 shifted for energies, which are extrapolated from a Gaussian smearing of 0.2 eV. Each energy had a search for lower electronic states. rev-vdW-DF2's also tested for a magnet, and the other methods have spin only where it found one. Wavenumbers are with the slab held still, so by the reduced mass the stretch of a bond to one of its atoms is too low, by up to about half where that atom is much the lighter. Reactants and products are each at their lowest found, and apart, from runs that aren't among those timed here. Atoms count as bonded within 1.22 times the sum of their covalent radii plus 0.1 Å, and hollows of different stacking aren't told apart.", "search": "The learned potential PET-MAD began 18 scans and 40 guesses with the bonds half made, and refined the lowest, which it also tried at 24 other places. Another learned potential climbed from 32 copies of the lowest tops. DFT tried 3 of the lowest paths, and a lower one may exist. Moves between sites and conformers are taken to be faster than the step. One calculator jumped between all these structures, which is the likely cause of any warning on its trajectory's energy.", "known_errors": ["Against 15 barriers of small molecules on Ru, Rh, Ir and NiAl, derived from measurements (three are those of functionals that match molecular beams, one of them RPBE), the mean absolute error was 0.41 eV (46% of the mean size) in rev-vdW-DF2, 0.50 (55%) in r²SCAN+rVV10, 0.35 (39%) in optB88-vdW and 0.16 (18%) in RPBE. On average rev-vdW-DF2 put the 7 from the gas 0.56 eV (77%) too low, the 5 splittings on the surface 0.29 eV (31%) too low and the 3 recombinations 0.28 eV (22%) too high. In rev-vdW-DF2, 29 differences between them of over 0.2 eV (0.87 on average) were 58% off, and 86% had the right sign. So rev-vdW-DF2 missed our pass mark (0.2 eV and 25%, with differences under 50% off and 85% right in sign). RPBE met it. Trends between faces are barely tested. No measured case had a halogen, a precursor or a large ligand, or was on Mo or a silicide.", "In all 26 whole reactions that were checked against tabulated enthalpies (of metal halides, carbonyls and RuO₄), all four methods put the way from the gaseous precursor to the film too far uphill, by a mean 1.6 to 1.9 eV a molecule (47% to 57% of the mean size). Their spread doesn't show this error, and how it's shared among the steps is unknown.", "A random 162 steps were searched again on PET-MAD alone, about three times as hard and from another seed. In rev-vdW-DF2 its top was over 0.1 eV lower (about 14% of a typical barrier) in 24, and that much higher in 11. Only 10 of the lower ones were converged saddles that lead to the products, and those were at most 0.5 eV lower.", "As a test of the program alone, VASP made r²SCAN+rVV10 single points on the same structures for 1099 steps of smaller fragments without spin. Its barriers differed from our DFT code's by a mean 0.004 eV (0.6% of their mean size), and by at most 0.03."], "outcome": "The top is a saddle that was converged on DFT's forces, with a negative curvature along its mode. DFT relaxations from its two sides gave the structures before and after it. Those could stop at 0.05 eV/Å, so either may be a shelf and no true minimum.", "top_above_the_reactants_eV": {"rev-vdW-DF2": 0.27, "r²SCAN+rVV10": 0.29, "optB88-vdW": 0.28, "RPBE": 0.31, "range": "0.04 eV, 14% of their mean size (0.02 eV without RPBE)"}, "reaction_energy_eV": {"rev-vdW-DF2": -0.16, "r²SCAN+rVV10": -0.22, "optB88-vdW": -0.1, "RPBE": -0.09, "range": "0.13 eV, 91% of their mean size (0.12 eV without RPBE)", "signs": "agree"}, "rates": {"about": "By transition-state theory, at kT/h over the highest in free energy of the top and the two sides, with no tunnelling, diffusion or count of equivalent paths. Where two fragments meet, a constant is per site, and is to be multiplied by both coverages. The adsorbate's atoms vibrate harmonically on a rigid slab, with imaginary modes and those under 50 cm⁻¹ raised to that, which understates the entropy of what is loosely bound.", "°C": [200, 300, 400], "forward": {"rev-vdW-DF2_zero_point_change_to_the_top_eV": -0.03, "rev-vdW-DF2_prefactor_over_the_top_at_300_°C_per_s": "5.0e+12", "log10_rate_constant_per_s": {"rev-vdW-DF2": [10.1, 10.6, 10.9], "r²SCAN+rVV10": [9.9, 10.4, 10.8], "optB88-vdW": [10.0, 10.5, 10.9], "RPBE": [9.7, 10.3, 10.7], "range": [0.4, 0.3, 0.2], "range_without_RPBE": [0.2, 0.2, 0.1]}}, "backward": {"rev-vdW-DF2_zero_point_change_to_the_top_eV": 0.0, "rev-vdW-DF2_prefactor_over_the_top_at_300_°C_per_s": "4.8e+12", "log10_rate_constant_per_s": {"rev-vdW-DF2": [8.1, 8.9, 9.5], "r²SCAN+rVV10": [7.2, 8.2, 8.9], "optB88-vdW": [8.6, 9.4, 9.9], "RPBE": [8.4, 9.1, 9.7], "range": [1.4, 1.2, 1.0], "range_without_RPBE": [1.4, 1.2, 1.0]}}}, "in_rev-vdW-DF2": {"apart": {"RuO(cod)*": "Ru to 3 Ru; O to 3 Ru", "Ru(cod)*": "Ru to 3 Ru", "O*": "O to 3 Ru"}, "along_the_path": {"before": {"eV_against_the_top_on_the_structures_mesh": -0.26, "parting_Ru1–O22_Å": 2.19, "bonded": "Ru to 3 Ru; O to 3 Ru"}, "top": {"eV_against_the_top_on_the_structures_mesh": 0.0, "parting_Ru1–O22_Å": 3.07, "bonded": "Ru to 3 Ru; O to 3 Ru"}, "after": {"eV_against_the_top_on_the_structures_mesh": -0.31, "parting_Ru1–O22_Å": 3.89, "bonded": "Ru to 3 Ru; O to 3 Ru"}}, "at_the_top": {"bonds_to_the_slab_Å": {"Ru1–Ru(s)": [2.51, 2.59, 2.66], "O22–Ru(s)": [1.99, 2.0, 2.01]}, "own_bonds_Å": {"Ru1–C2": 2.14, "Ru1–C4": 2.2, "C2–C4": 1.43, "C4–C6": 1.52, "C6–C9": 1.54, "Ru1–C12": 2.21, "C9–C12": 1.51, "Ru1–C14": 2.2, "C12–C14": 1.41, "C14–C16": 1.52, "C2–C19": 1.51, "C16–C19": 1.54}, "bader_charge_e": -0.68, "bader_charges_e": {"Ru1": 0.36, "C2": -0.1, "C4": -0.12, "C6": 0.05, "C9": 0.04, "C12": -0.1, "C14": -0.13, "C16": 0.05, "C19": 0.05, "O22": -0.88}, "work_function_eV": {"clean": 5.29, "with_it": 4.53}, "d_band_centre_of_the_bonded_atoms_when_clean_eV": -1.46, "largest_move_of_a_slab_atom_Å": 0.11, "wavenumbers_cm-1": "48i 40 52 56 83 110 162 175 221 233 285 300 332 368 374 395 451 454 465 499 638 658 729 779 790 796 840 852 863 910 953 963 983 1011 1061 1085 1115 1139 1160 1180 1203 1216 1275 1284 1291 1311 1322 1345 1397 1407 1424 1427 1453 1459 2566 2888 2890 2915 2929 2946 2956 2964 2968 2988 2998 3015", "structure_Å": "Ru1 0.00 0.00 2.04; C2 -1.17 -1.34 3.23; H3 -2.12 -1.58 2.73; C4 -0.04 -2.08 2.76; H5 -0.34 -2.91 2.06; C6 1.18 -2.45 3.59; H7 1.60 -3.39 3.19; H8 0.84 -2.68 4.62; C9 2.29 -1.37 3.60; H10 2.85 -1.42 4.55; H11 3.01 -1.60 2.80; C12 1.78 0.02 3.36; H13 2.49 0.70 2.87; C14 0.69 0.61 4.04; H15 0.61 1.71 3.99; C16 -0.07 -0.08 5.15; H17 -0.35 0.66 5.92; H18 0.59 -0.81 5.65; C19 -1.34 -0.76 4.62; H20 -1.69 -1.55 5.32; H21 -2.16 -0.02 4.56; O22 1.35 2.64 1.23; Ru(s) -1.50 -0.57 0.01; Ru(s) -0.09 1.81 0.10; Ru(s) 1.37 -0.62 0.03; Ru(s) 2.75 1.79 0.07; Ru(s) 1.31 4.25 0.07"}}, "notes": ["Whatever has over nine atoms other than H is in a wider cell than the rest. Each energy is taken against its own cell's clean slab."], "run_times": ["a search for a fragment's poses with the learned potential PET-MAD (122 atoms): 851 s on 16 vCPUs (Intel Xeon).", "a search for a step's saddles with the learned potential PET-MAD (122 atoms): 1,745 s on 16 vCPUs (AMD EPYC).", "rev-vdW-DF2 search for a saddle and its ends in our DFT code, with the learned potential PET-MAD choosing the steps, 2 runs (122 atoms): 4,015 to 4,802 s each on 16 vCPUs (Intel Xeon).", "rev-vdW-DF2 relaxation of a slab in our DFT code (100 atoms): 82 s on 16 vCPUs (AMD EPYC).", "rev-vdW-DF2 single point on a slab in our DFT code, with a search for lower electronic states, 3 runs (100 to 122 atoms): 47 to 878 s each on 16 vCPUs (AMD EPYC).", "r²SCAN+rVV10 single point on a slab in our DFT code, with a search for lower electronic states, 2 runs (100 to 122 atoms): 266 to 321 s each on 16 vCPUs (AMD EPYC).", "optB88-vdW single point on a slab in our DFT code, with a search for lower electronic states, 2 runs (100 to 122 atoms): 78 to 148 s each on 16 vCPUs (AMD EPYC).", "RPBE single point on a slab in our DFT code, with a search for lower electronic states, 2 runs (100 to 122 atoms): 54 to 206 s each on 16 vCPUs (AMD EPYC, Intel Xeon).", "searches for saddles and their ends with a learned potential, and not DFT (122 atoms): 35 s on one shared H100.", "rev-vdW-DF2 force constants of an adsorbate by finite differences in our DFT code, 4 runs (122 atoms): 1,596 to 3,172 s each on 16 vCPUs (AMD EPYC, Intel Xeon)."]}